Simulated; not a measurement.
{"material": "amorphous Ta₆₁Bi₂₉Al₁₀ oxide", "nominal_atomic_percent": {"Al": 3.22, "Bi": 9.32, "O": 67.85, "Ta": 19.61}, "how_its_cells_were_made": "The learned potential PET-MAD-S 1.6 cooled 6 melts of about 100 atoms (starting temperature 4100 to 4500 K) at 90 to 98 K/ps, with its pressure corrected to DFT's, to 45% of their starting temperature, and then to 300 K in a few ps. VASP, in r²SCAN+rVV10 without spin, then relaxed each glass's atoms and volume at 0 K. Springs kept the hot anions from pairing. So fast a quench leaves more disorder than a real glass has, and the composition may really crystallise or unmix.", "cells": 6, "density": {"method": "The volume that VASP's r²SCAN+rVV10 gave after the learned potential's quench.", "known_error": "It was 4% from the measured density (root mean square) in 45 oxide glasses and dense films.", "g_per_cm3": 7.84}, "thermal_conductivity": {"method": "Calculated by the harmonic theory of Allen and Feldman, in r²SCAN+rVV10 without spin, by our plane-wave PAW DFT code. That relaxed each cell's atoms again at its volume, to 0.003 eV/Å, and found its force constants by perturbation theory, at 500 eV and Γ. They were interpolated to 4×4×4 wavevectors, with the long-ranged forces of the Born charges. A mode's diffusivity sums its couplings to the others by the heat flux, and we gave that sum's delta function a Gaussian's standard deviation of 1 to 1.1 meV, which is four spacings of the lower half of the modes. The modes have Bose–Einstein statistics, and the structure is frozen at every temperature. Anharmonicity, the long free paths of sound waves, any electrons' heat and a film's interfaces are left out.", "known_error": "It usually reads low, and it failed its check on films. For about 55 bulk oxide glasses at room temperature, it gave a median 0.8 of the measured value, and 0.65 to 1.1 for eight in ten. About a quarter of those were measured as diffusivities, which we multiplied by our own heat capacities. For 19 oxide and nitride films the median was 0.8 too, but that range was 0.5 to 1.6, and it predicted the changes between one laboratory's films no better than assuming none. In–Zn and In–Ga–Zn oxides read 0.45 to 0.75, and no oxide of Hf or Zr could be checked. Other temperatures are nearly unchecked, and the cold values can be much lower still, as Si₃N₄'s was at 100 K.", "numerical_tests": "In tests on three to fourteen oxide cells each, other k-points, a higher cutoff or HSE06 moved the value at 300 K by under 2%. Twice the atoms moved Al₂O₃'s by 2%, and SiO₂'s by −1 ± 8%. VASP's force constants, with our own sum, agreed within 3% in two cells.", "cautions": ["Some of these results are doubtful; see the notes after them."], "at_300_k_w_per_m_k": 0.614, "its_standard_error_over_the_cells": 0.03, "by_cell_at_300_k_w_per_m_k": {"1": 0.663, "2": 0.563, "3": 0.617, "4": 0.526, "5": 0.62, "6": 0.696}, "thermal_diffusivity_at_300_k_mm2_per_s": 0.278, "by_temperature_w_per_m_k": {"100 K": 0.312, "150 K": 0.423, "200 K": 0.507, "250 K": 0.569, "300 K": 0.614, "400 K": 0.674, "500 K": 0.708, "600 K": 0.729}, "notes_on_the_results": {"cautions": ["In cell 6, the Bragg reflections are near or over our limit for a glass, so there may be some crystalline order.", "In cells 2, 4 and 5, some interpolated modes away from Γ are imaginary, and are left out."]}}, "minimum_thermal_conductivity": {"method": "Cahill and Pohl's formula, for comparison, with the speeds of sound from Voigt's averages of VASP's r²SCAN+rVV10 elastic constants. For those a learned potential proposed how the ions follow a strain.", "known_error": "For about 75 oxides and nitrides, the value at 300 K was a median 1.0 times the measured one, and 0.7 to 1.6 for eight in ten. Such cells' Young's moduli average about a fifth under the measured ones, so the speeds are probably a tenth low.", "longitudinal_and_transverse_speeds_km_per_s": [3.66, 1.97], "at_300_k_w_per_m_k": 0.68, "at_high_temperature_w_per_m_k": 0.73}, "thermodynamics": {"method": "Our harmonic sums over the same r²SCAN+rVV10 modes of our DFT code, at constant volume.", "known_error": "They weren't checked against measurements. They leave out anharmonicity, expansion, the glass transition and the configurational entropy.", "heat_capacity_j_per_g_k": {"100 K": 0.129, "150 K": 0.184, "200 K": 0.226, "250 K": 0.258, "300 K": 0.282, "400 K": 0.313, "500 K": 0.331, "600 K": 0.343}, "vibrational_entropy_at_300_k_j_per_k_and_mole_of_atoms": 21.9, "zero_point_energy_mev_per_atom": 67.9}, "vibrations": {"method": "Our sums over the same harmonic r²SCAN+rVV10 modes and Allen–Feldman diffusivities of our DFT code, with the cells pooled. A participation ratio is 1 where all atoms share a mode's energy equally.", "known_error": "They weren't checked against measurements. In four cells of various glasses, VASP's wavenumbers agreed within about 5 cm⁻¹ (root mean square). So small a cell describes the lowest band poorly, and overstates a localised mode's participation ratio.", "columns": ["per cent of the modes", "their mean diffusivity in mm²/s", "per cent of the conductivity at 300 K", "their mean participation ratio at Γ", "per cent of the infrared intensity at Γ, by the Born charges of every cell"], "by_wavenumber_per_cm": {"0 to 100": [14.1, 0.389, 25.8, 0.2, 1.7], "100 to 200": [18.0, 0.249, 20.4, 0.32, 5.5], "200 to 300": [15.3, 0.268, 17.3, 0.36, 13.2], "300 to 400": [13.4, 0.288, 14.7, 0.33, 16.5], "400 to 500": [11.2, 0.216, 8.0, 0.25, 12.7], "500 to 600": [8.7, 0.198, 4.8, 0.19, 17.7], "600 to 700": [7.5, 0.276, 4.6, 0.21, 18.1], "700 to 800": [5.0, 0.31, 2.8, 0.2, 8.3], "800 to 900": [4.4, 0.201, 1.3, 0.16, 3.8], "900 to 1000": [2.4, 0.1, 0.3, 0.08, 2.4], "1000 to 1100": [0.1, 0.046, 0.0, 0.02, 0.1]}}, "dielectric_response": {"method": "Perturbation theory in r²SCAN+rVV10 by our DFT code, on a shifted 2×2×2 mesh, with the ions' part from the harmonic modes at Γ. One soft mode can dominate that part in a cell, so these are medians over every cell.", "known_error": "These weren't themselves checked against measurements. In 356 oxide cells both constants were a median 2% above those of a method in VASP, whose static constant erred by about 25% against measured oxides. That one was 1.6 to 1.8 times too high for five of nine films with much La or Zr, and only 0.4 to 0.6 of the four highest measured constants, those of Nb₂O₅, SrTa₂O₆, LaLuO₃ and a bismuth borate.", "electronic_dielectric_constant": 4.5, "static_dielectric_constant": 22.7, "mean_born_charges_e": {"Al": 3.29, "Bi": 4.38, "O": -2.5, "Ta": 5.94}}, "run_times": ["r²SCAN+rVV10 relaxation, perturbation theory with a field and Allen–Feldman sums in our DFT code, 6 runs (99 to 100 atoms): 559 to 773 s each on 16 vCPUs (AMD EPYC)."]}